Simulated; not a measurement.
{"formula": "InAlSn", "space_group": "F-43m", "property": "band gap", "method": {"name": "HSE06, without phonons or spin–orbit coupling, but for the values that name the coupling", "program": "dft", "known_error": "In our tests HSE06 closed several narrow gaps, of up to 0.3 eV, and an optical one of 0.75 eV. A zero can also be false where the real crystal has a lower symmetry."}, "notes": ["The remaining notes are on the crystal's structure and ground state.", "r²SCAN puts grey tin, the reference for Sn, about 0.1 eV per atom too far below white tin, the metal (against the real difference in Mehl et al., arXiv:2010.07168). So a metal's formation energy can be about 0.1 eV too high for each Sn atom, as our fit to measured intermetallics also finds, with a wide scatter. That changes its energy above the hull only where elemental Sn is a competing phase."], "values": {"band_gap_eV": 0.0, "band_gap_with_spin_orbit_eV": 0.0}, "structure": {"cell": {"a": 6.775}, "sites": [["In", "4a", 0, 0, 0], ["Al", "4c", 0.25, 0.25, 0.25], ["Sn", "4b", 0.5, 0.5, 0.5]], "relaxed_in": "r²SCAN", "starting_structure": "a calculated one from the Alexandria database"}, "ground_state": {"method": "r²SCAN", "program": "dft", "energy_above_hull_meV_per_atom": 125, "band_gap_eV": 0.0, "band_gap_with_spin_orbit_eV": 0.0, "magnetic_order": "none"}, "notes_on_the_results": {"notes": ["The valence and conduction bands overlap, by at least 0.29 eV.", "When HSE06 is made self-consistent with spin–orbit coupling, any gap is still under 0.05 eV."]}, "run_times": {"this_property": ["HSE06 single point with band energies (3 atoms, 6×6×6 k-mesh, bands at 9 k-points): 15 s on 16 vCPUs (AMD EPYC).", "HSE06+SOC single point with band energies (3 atoms, 6×6×6 k-mesh, bands at 3 k-points): 46 s on 16 vCPUs (AMD EPYC).", "Together these used 16 vCPU-minutes."]}}